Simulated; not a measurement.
{"formula": "Ag2CdSiTeS3", "space_group": "Cm", "property": "dielectric response", "method": {"name": "r²SCAN perturbation theory, at 0 K", "program": "dft"}, "notes": ["In our tests on crystals that have gaps under 1.5 eV and no Pb or Bi, the electronic permittivity was up to 40% off.", "The indices and the reflectance, at normal incidence, hold well below the gap and above the vibrations, and the polarisability is by Clausius and Mossotti's relation. A single permittivity is a mean over directions, and the single index and the reflectance follow from the mean electronic permittivity. The principal indices are listed lowest first, and the birefringence is their spread.", "Tensors have x along a and y in the plane of a and b, and a Born tensor is that of the atom at its site's listed position, with a row for each direction of the field. An element's sites are numbered in the structure's order.", "The listed frequencies are harmonic, at Γ and transverse, with each degenerate set given once. Stability away from Γ wasn't calculated.", "The static permittivity is for a cell that keeps its shape, so it leaves out any part from a piezoelectric strain.", "The values leave out spin–orbit coupling.", "The remaining notes are on the crystal's structure and ground state.", "r²SCAN puts Cu's and Ag's filled d levels too high, so such a compound's gap is typically 0.6 to 1.1 eV too narrow, and can close."], "caution": "Some of these results are doubtful; see the notes after them.", "structure": {"cell": {"a": 8.236, "b": 7.94, "c": 7.135, "beta": 123.92}, "sites": [["Ag", "4b", 0, 0.2085, 0], ["Cd", "2a", 0.4714, 0, 0.4702], ["Si", "2a", 0.9532, 0, 0.4617], ["Te", "2a", 0.3198, 0, 0.7367], ["S", "2a", 0.8454, 0, 0.6725], ["S", "4b", 0.3625, 0.2832, 0.2453]], "relaxed_in": "r²SCAN", "starting_structure": "a calculated one from the Open Quantum Materials Database"}, "values": {"static_permittivity": 9.92, "electronic_permittivity": 6.68, "ionic_permittivity": 3.24, "refractive_index": 2.58, "principal_refractive_indices": [2.531, 2.575, 2.646], "birefringence": 0.115, "reflectance_below_the_gap": 0.195, "electronic_polarisability_Å3_per_formula_unit": 30.2, "static_permittivity_tensor": [[10.2, 0, 0.24], [0, 10.5, 0], [0.24, 0, 9.0]], "electronic_permittivity_tensor": [[6.84, 0, 0.18], [0, 6.41, 0], [0.18, 0, 6.8]], "born_charges_e": [{"site": "Ag", "mean": 1.11, "tensor": [[1.1, 0.06, -0.03], [-0.03, 1.0, 0.05], [0.05, 0.03, 1.24]]}, {"site": "Cd", "mean": 2.35, "tensor": [[2.72, 0, -0.16], [0, 2.67, 0], [0.02, 0, 1.67]]}, {"site": "Si", "mean": 2.89, "tensor": [[2.9, 0, 0.14], [0, 2.89, 0], [-0.17, 0, 2.88]]}, {"site": "Te", "mean": -1.33, "tensor": [[-1.98, 0, -0.33], [0, -0.67, 0], [-0.34, 0, -1.34]]}, {"site": "S1", "mean": -2.0, "tensor": [[-3.02, 0, 0.63], [0, -1.24, 0], [0.47, 0, -1.75]]}, {"site": "S2", "mean": -2.07, "tensor": [[-1.41, -0.23, -0.1], [0.03, -2.83, -0.6], [-0.04, -0.56, -1.97]]}], "infrared_active_frequencies_cm-1": [36, 38, 48, 60, 67, 75, 109, 115, 144, 167, 170, 208, 220, 235, 259, 260, 273, 318, 417, 463, 499], "permittivity_that_each_adds": [0.02, 0.06, 0.1, 0.03, 0.04, 0.04, 0.34, 0.51, 0.55, 0.32, 0.12, 0.01, 0.13, 0.08, 0.02, 0.03, 0.05, 0.07, 0.24, 0.27, 0.22], "other_optical_frequencies_cm-1": [], "highest_polar_longitudinal_frequency_cm-1": 523}, "ground_state": {"method": "r²SCAN", "program": "dft", "energy_above_hull_meV_per_atom": 72, "magnetic_order": "none"}, "notes_on_the_results": {"notes": ["The k-mesh may be coarse for the vibrations. It wasn't refined further, since a small error in their forces would change the static permittivity by under 4%.", "The least direct gap is only 1.16 eV in r²SCAN, whose gaps are usually too narrow, so the electronic permittivity and the figures that follow from it may be too large. In our tests r²SCAN's ε∞ was 7% above measurement in GaAs, but 29% in Cu₂O, whose band edge has d states.", "Of the 3.24 that the ions add to the mean permittivity, 0.55 comes from the vibration at 144 cm⁻¹ (kinetic energy 47% Cd and 37% Te), 0.51 from that at 115 cm⁻¹ (50% Te and 33% Ag) and 0.34 from that at 109 cm⁻¹ (46% Te and 44% Ag). The polar vibrations' mean frequency, weighted by what each adds and taken over inverse squares, is 130 cm⁻¹. That leaves out those under 48 cm⁻¹, which together add only 0.08.", "The lowest optical vibration's kinetic energy is 48% Cd, 33% Ag and 11% S, and the highest one's 63% Si and 37% S."], "on_the_method": {"known_error": "In our tests against measurements, in r²SCAN, electronic permittivities over 5, in transition metals' compounds, were typically 16% too high (12 crystals), and static ones under 20 in those compounds were 13% off (10, mostly measured at room temperature)."}}, "run_times": {"this_property": ["r²SCAN DFPT Γ-point phonons, permittivity and Born charges with their ground state (8 atoms, 128 k-points, 432-point k-mesh for the density and further k-points of its own for the field's response): 7 s on one H100 GPU."]}}